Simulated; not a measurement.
{"formula": "K3Rh2O6", "space_group": "R-3", "property": "relaxed structure and formation energy", "method": {"name": "r²SCAN", "program": "dft", "known_error": "On oxides and halides in our tests, it missed measured formation enthalpies by 0.07 eV per atom and volumes by 1% on average. Its competing phases and elements may have used any of our builds. Put on one zero, their energies agreed within 0.13 meV per atom in nine of ten, but about one magnetic run in fifty ended in another state."}, "notes": ["A learned potential took the relaxation's first steps, and DFT finished it. No distortion of lower symmetry was looked for, except any that an order of spins or orbitals brings, so the crystal may be unstable against one.", "The hull is built from a list of measured and predicted phases of these elements, in the same method. Most of those were relaxed by a learned potential and then loosely by DFT, which in a few left the potential's cell as it was.", "In our tests the cohesive energies of 22 transition metals missed by 0.4 eV per atom on average, and a compound carries its elements' errors in proportion.", "A label such as Rh1 counts that element's sites, in the structure's order.", "The formation energy is relative to bcc K, fcc Rh and O₂ molecules.", "Our list of phases has no other structure of this formula, so none was compared.", "Without a U, r²SCAN can turn an insulating oxide or halide with moments into a metal.", "The calculation leaves out spin–orbit coupling, which is strong on Rh, and can change or remove the moments, and with them the order and any gap.", "r²SCAN can give a metal moments that are too large, or that the real one lacks, and can choose the wrong order."], "caution": "Some of these results are doubtful; see the notes after them.", "structure": {"cell": {"a": 10.804, "c": 10.453}, "sites": [["K", "18f", 0.0263, 0.398, 0.3397], ["Rh", "3a", 0, 0, 0], ["Rh", "3b", 0, 0, 0.5], ["Rh", "6c", 0, 0, 0.2495], ["O", "18f", 0.0215, 0.148, 0.3757], ["O", "18f", 0.0305, 0.1512, 0.8754]], "relaxed_in": "r²SCAN", "before_relaxation": {"source": "a guess, made by putting other elements into another crystal's structure, and relaxing or resizing it with learned potentials", "space_group": "R-3", "cell": {"a": 10.777, "c": 10.405}, "sites": [["K", "18f", 0.0256, 0.3951, 0.3425], ["Rh", "3a", 0, 0, 0], ["Rh", "3b", 0, 0, 0.5], ["Rh", "6c", 0, 0, 0.2488], ["O", "18f", 0.0186, 0.1466, 0.3748], ["O", "18f", 0.0267, 0.1507, 0.8758]]}}, "values": {"formation_energy_eV_per_atom": -1.265, "energy_above_hull_meV_per_atom": 0, "cohesive_energy_eV_per_atom": 4.04, "band_gap_eV": 0.0, "states_at_fermi_level_per_eV_per_atom": 0.11, "unenhanced_sommerfeld_coefficient_mJ_per_K2_per_mol_of_atoms": 0.25, "density_g_per_cm3": 3.95, "volume_Å3_per_atom": 16.01, "magnetic_order": "ferromagnetic", "kind_of_order_is_decided_in_this_method": false, "net_moment_μB_per_formula_unit": 3.0, "dimensions_of_bonding": 3, "is_polar": false, "nearest_neighbours_Å": {"Rh–O": 1.98, "K–O": 2.63}, "neighbours": {"K": "6 O at 2.63 to 2.89 Å [1 more O at 3.51 Å]", "Rh1": "6 O at 1.98 Å [RhO₆ octahedron, angles 82 to 98°]", "Rh2": "6 O at 1.98 Å [RhO₆ octahedron, angles 82 to 98°]", "Rh3": "6 O (3 at 1.99 and 3 at 2.00 Å) [RhO₆ octahedron, angles 81 to 100°]", "O1": "2 Rh at 1.98 and 2.00 Å (82° apart) and 3 K (1 at 2.70, 1 at 2.73 and 1 at 2.79 Å)", "O2": "2 Rh at 1.98 and 1.99 Å (82° apart) and 3 K (1 at 2.63, 1 at 2.68 and 1 at 2.89 Å)"}, "shortest_distances_of_other_pairs_Å": {"Rh–Rh": 2.61, "K–Rh": 3.23, "K–K": 3.59}, "lowest_mixture_of_other_formulas": [{"formula": "K3RhO4", "space_group": "P-1", "share_of_atoms": 0.485, "formation_energy_eV_per_atom": -1.291, "structure_is_by_analogy": true}, {"formula": "K2Rh3O7", "space_group": "Pnma", "share_of_atoms": 0.485, "formation_energy_eV_per_atom": -1.196, "structure_is_by_analogy": true}, {"formula": "KO2", "space_group": "P2_1/c", "share_of_atoms": 0.03, "formation_energy_eV_per_atom": -0.941, "structure_is_from": "the Materials Project"}], "energy_above_that_mixture_meV_per_atom": -31}, "notes_on_the_results": {"notes": ["The states at the Fermi level are averaged over about 0.1 eV. Its bands overlap so little that this average may be what gives it most of them, so they and the Sommerfeld coefficient are only rough.", "Through its 6 O, each Rh shares faces with 2 Rh. That count leaves out K.", "The relaxed crystal is itself among the listed phases, one built by analogy with a form of K₃Ir₂O₆.", "The magnetic order is undecided, since an order that lay near or below parallel spins in rougher runs has no final run on this structure.", "A distortion to a lower symmetry shifts atoms by up to 0.03 Å, which is averaged out in the structure that is given.", "Any gap is under 0.05 eV, as the valence and conduction bands touch or nearly do. They are at most 0.02 eV apart."]}, "run_times": {"relaxation_and_ground_state": ["The learned potential PET-MAD, first guess at the structure, which DFT may not use (22 atoms): 17 s on 4 vCPUs (AMD EPYC).", "r²SCAN single point, 20 runs (spin-polarised): from 6 s (22 atoms, 54 k-points, light settings) to 5.0 min (88 atoms, 32 k-points) on 16 vCPUs, summing to 12 min.", "r²SCAN single point (22 atoms, 54 k-points, light settings): 12 s on 4 vCPUs (AMD EPYC).", "r²SCAN relaxation, 5 runs (spin-polarised): from 18 s (22 atoms, 128 k-points, 5 steps) to 3.3 min (88 atoms, 18 k-points, 6 steps) on 16 vCPUs, summing to 5.4 min.", "r²SCAN single point, 2 runs (spin-polarised, light settings): 11 s (22 atoms, 54 k-points) and 2.8 min (44 atoms, 32 k-points) on 16 vCPUs (AMD EPYC).", "r²SCAN single point with band energies, 4 runs (22 atoms, 275 k-points, spin-polarised): from 31 s (bands at 30 k-points) to 1.8 min (bands at 111 k-points) on 16 vCPUs (AMD EPYC), summing to 3.8 min.", "Together these used 6.5 vCPU-hours."]}}